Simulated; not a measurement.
{"material": "amorphous SiO₂/largely crystalline HfO₂ with an oxide layer of 50% Ag and 50% V", "family": "dipole layers between amorphous silica and largely crystalline hafnia", "design": {"dopant": "Ag", "codopant": "V", "share": 50}, "added_cations_1e14_per_cm2": {"Ag": 3.63, "V": 3.63}, "method": "Learned potentials made this structure. NEP89 quenched the two films, and PET-MAD relaxed them, and then, with every mass set to 25 u, melted the middle of the stack at 5000 K, held it at 3200 K for 4.5 ps, cooled it to 1400 K in 9 ps and then to 100 K, and relaxed it. r²SCAN at 500 eV (PAW, Γ point, dipole correction) then relaxed it for up to 12 steps, towards 0.12 eV/Å. Atoms tagged 0 stayed where the potentials put them, and those tagged 2 moved as one body. The undoped stacks' and crystalline oxides' values were calculated beforehand in the DFT code, with the same PAW files. A threshold shift is the vacuum step of a blank, which is the same stack with a layer of HfO₂, less this stack's.", "check_against_measurements": "This method missed its check: for six elements, differences between mean shifts were 0.32 V off, where 0.25 was allowed and predicting no change gives 0.44. That supports a large change's direction, and not its size. The other quantities are unchecked. No measured shift was compared for Ag. No measured shift was compared for V.", "limits": "There is no silicon channel, gate metal or fixed charge, and the layer was put at the interface by hand. The potentials have no explicit long-range electrostatics. PET-MAD's energies favour large dipoles more than r²SCAN's do, so it probably exaggerates differences between layers. The slab's free faces can set its gap. The melt's height is fixed by an assumed volume for each oxide, which the added thickness mostly repeats.", "note": "This is one small glass. Its step scatters from glass to glass by 0.6 to 1.2 V, depending on the layer, so only the mean of many is a prediction. A state's shares are as the DFT code divides it among the atoms, and another division would give other shares.", "zero_of_the_shifts": "The blank only adds HfO₂ to HfO₂, which should shift nothing, yet its vacuum step lies 0.26 ± 0.05 V from that of the stack with no layer, for an unknown cause. So the zero of these shifts is unsure by about that much, and those from the blank were mostly more negative than the measured ones.", "threshold_shift_of_all_cells_V": {"mean": -0.588, "standard_error": 0.077, "cells": 123, "mean_from_the_stack_with_no_layer": -0.32}, "r2SCAN": {"vacuum_step_hafnia_less_silica_eV": -0.695, "slab_gap_eV": 1.587, "highest_filled_state_shares": {"O": 0.45, "Si": 0.0, "Hf": 0.01, "V": 0.03, "Ag": 0.51}, "lowest_empty_state_shares": {"O": 0.24, "Si": 0.0, "Hf": 0.02, "V": 0.72, "Ag": 0.02}, "threshold_shift_V": -0.281, "largest_force_left_eV_per_angstrom": 0.081, "dopants": {"Ag": {"effective_coordination_number": 3.31, "oxygen_bond_angstrom": 2.29, "share_of_its_oxygens_on_Si": 0.07, "share_of_its_oxygens_on_Hf": 0.5}, "V": {"effective_coordination_number": 3.76, "oxygen_bond_angstrom": 1.722, "share_of_its_oxygens_on_Si": 0.13, "share_of_its_oxygens_on_Hf": 0.47}}, "Si_O_Si_bridges": 47, "oxygens_on_one_Si": 2, "O_O_bonds": 0}, "structure_from_the_learned_potentials": {"cell_angstrom": [10.5, 10.5, 30.0], "elements": "O O O O O O Si O Si Si Si O O O O O Si Si Si O O O O O O Si Si Si O O O Si O O O O Si O O O O Si O O O O Si Si O O Si Si O O Si O O O O O Si Si Si Si O O O Si O O O Si O O Hf O O Hf O Hf O O O Hf O Hf O O O O Hf O Hf Hf Hf Hf O O O O O O Hf O O O Hf O Hf O O O O Hf O O Hf Hf O O O Hf O O Hf O Hf O O O Hf Hf O O O Hf Hf O O O O Hf O O O V O O O O O V O V Ag Ag O O Ag O Ag O V O", "tags": "10111001101101000101001001100010000101111001000010001111001111100101010121112212222122111221211121121122211112112222121221122112211122122111222111111111111111111111", "positions_angstrom": [[7.762, 2.656, 10.052], [5.072, 6.774, 6.797], [5.795, 5.858, 10.064], [7.892, 4.468, 11.97], [1.071, 8.187, 12.292], [7.881, 7.636, 6.46], [1.552, 8.604, 6.802], [5.908, 8.277, 11.293], [4.243, 5.41, 10.097], [4.148, 9.952, 6.634], [8.356, 0.25, 11.99], [3.683, 6.414, 11.3], [2.979, 3.093, 6.704], [3.49, 2.13, 12.637], [3.766, 5.393, 8.526], [9.77, 1.144, 8.891], [4.413, 2.364, 6.935], [5.862, 9.156, 12.677], [8.202, 1.289, 9.295], [4.004, 3.911, 10.675], [1.189, 4.68, 8.286], [5.832, 3.13, 6.627], [1.914, 0.114, 12.485], [2.469, 7.542, 7.666], [9.342, 5.638, 5.738], [0.83, 6.643, 11.905], [3.428, 0.582, 12.168], [9.357, 4.074, 6.185], [6.7, 7.83, 8.651], [0.802, 9.751, 7.666], [1.076, 6.507, 10.288], [0.252, 5.694, 9.147], [4.373, 0.968, 6.087], [9.897, 6.681, 8.146], [2.63, 5.498, 6.204], [8.03, 6.879, 10.719], [3.447, 0.871, 9.088], [8.355, 1.821, 12.402], [0.71, 9.835, 10.234], [5.941, 2.757, 11.996], [0.854, 3.053, 18.829], [7.42, 2.819, 6.907], [1.883, 1.278, 8.905], [4.271, 4.612, 13.128], [0.444, 3.66, 6.097], [4.423, 2.023, 8.524], [1.805, 4.212, 6.829], [0.62, 0.262, 8.905], [7.234, 9.979, 12.817], [3.784, 10.035, 8.227], [9.432, 7.019, 6.606], [6.34, 7.835, 7.074], [4.568, 10.121, 12.757], [9.653, 4.878, 10.039], [6.572, 7.277, 10.176], [1.786, 5.686, 12.804], [8.34, 2.939, 5.499], [7.462, 1.465, 7.84], [3.666, 6.851, 14.171], [3.759, 0.546, 10.602], [4.451, 3.322, 12.138], [8.815, 5.57, 11.245], [3.38, 5.954, 12.856], [3.541, 6.37, 7.252], [8.438, 3.956, 7.583], [7.949, 0.102, 10.387], [2.795, 9.296, 5.929], [7.489, 2.948, 11.62], [5.598, 9.187, 6.509], [9.799, 10.158, 12.377], [0.24, 7.899, 6.063], [0.748, 9.698, 11.84], [7.813, 3.047, 22.483], [3.619, 2.935, 18.916], [2.404, 6.55, 20.362], [9.472, 1.624, 17.015], [7.813, 10.048, 22.483], [3.975, 1.293, 22.98], [0.895, 10.021, 18.696], [1.309, 6.542, 24.075], [7.857, 1.295, 24.44], [10.341, 6.544, 22.681], [10.34, 3.044, 22.683], [7.495, 3.028, 20.407], [2.604, 4.793, 24.451], [1.31, 3.042, 24.076], [0.913, 6.612, 18.876], [3.36, 9.433, 15.232], [8.947, 1.275, 20.783], [7.856, 4.794, 24.438], [6.564, 3.041, 24.07], [3.707, 8.352, 20.757], [9.227, 4.793, 22.967], [2.279, 3.014, 20.381], [4.878, 4.638, 19.004], [7.521, 9.976, 20.323], [0.163, 1.292, 24.496], [8.887, 6.585, 18.731], [8.94, 8.235, 20.816], [5.417, 1.292, 24.501], [6.146, 10.047, 18.764], [9.765, 4.832, 17.123], [1.31, 10.041, 24.076], [0.163, 4.794, 24.497], [2.563, 6.546, 22.494], [3.88, 6.535, 18.935], [10.307, 4.789, 19.214], [8.992, 4.889, 20.822], [4.981, 1.284, 19.156], [10.339, 10.042, 22.684], [1.238, 4.81, 20.64], [3.686, 1.234, 20.837], [5.088, 10.042, 22.688], [6.564, 6.541, 24.069], [2.604, 1.296, 24.452], [5.416, 8.291, 24.501], [4.838, 8.402, 18.911], [9.227, 1.293, 22.968], [1.14, 1.264, 20.56], [2.562, 3.047, 22.492], [7.814, 6.546, 22.482], [7.546, 6.446, 20.362], [4.608, 4.346, 16.948], [2.604, 8.295, 24.449], [3.976, 8.292, 22.978], [8.874, 3.146, 18.972], [10.273, 8.33, 19.255], [5.417, 4.792, 24.5], [7.856, 8.294, 24.437], [9.541, 3.274, 14.887], [2.298, 10.07, 20.372], [10.136, 1.321, 19.102], [0.162, 8.291, 24.498], [5.088, 3.042, 22.688], [6.136, 2.992, 18.917], [6.564, 10.041, 24.07], [9.227, 8.292, 22.967], [3.606, 10.047, 18.788], [6.435, 1.223, 20.636], [6.398, 8.105, 20.256], [5.088, 6.541, 22.686], [3.975, 4.792, 22.979], [2.562, 10.048, 22.493], [3.702, 4.76, 20.79], [8.918, 9.974, 18.882], [7.926, 5.701, 17.263], [5.787, 8.36, 14.099], [1.17, 8.348, 20.679], [7.514, 4.019, 16.564], [5.162, 1.381, 17.055], [6.385, 4.824, 20.602], [4.377, 8.192, 15.197], [7.749, 6.692, 16.038], [9.115, 3.278, 16.471], [2.288, 0.377, 16.894], [5.738, 5.307, 15.118], [6.544, 5.947, 18.352], [2.888, 2.234, 15.774], [1.079, 2.756, 14.948], [4.87, 7.961, 16.816], [7.338, 0.962, 16.997], [9.85, 6.169, 12.325], [4.491, 2.743, 16.148], [5.387, 2.834, 14.796]]}, "structure_after_r2SCAN": {"cell_angstrom": [10.5, 10.5, 30.0], "elements": "O O O O O O Si O Si Si Si O O O O O Si Si Si O O O O O O Si Si Si O O O Si O O O O Si O O O O Si O O O O Si Si O O Si Si O O Si O O O O O Si Si Si Si O O O Si O O O Si O O Hf O O Hf O Hf O O O Hf O Hf O O O O Hf O Hf Hf Hf Hf O O O O O O Hf O O O Hf O Hf O O O O Hf O O Hf Hf O O O Hf O O Hf O Hf O O O Hf Hf O O O Hf Hf O O O O Hf O O O V O O O O O V O V Ag Ag O O Ag O Ag O V O", "tags": "10111001101101000101001001100010000101111001000010001111001111100101010121112212222122111221211121121122211112112222121221122112211122122111222111111111111111111111", "positions_angstrom": [[7.809, 2.668, 10.034], [5.072, 6.774, 6.797], [5.836, 5.801, 10.021], [7.913, 4.441, 11.98], [1.097, 8.142, 12.28], [7.881, 7.636, 6.46], [1.552, 8.604, 6.802], [5.898, 8.268, 11.205], [4.284, 5.353, 10.076], [4.148, 9.952, 6.634], [8.361, 0.216, 11.971], [3.735, 6.334, 11.287], [2.979, 3.093, 6.704], [3.505, 2.051, 12.584], [3.766, 5.393, 8.526], [9.77, 1.144, 8.891], [4.413, 2.364, 6.935], [5.883, 9.08, 12.622], [8.202, 1.289, 9.295], [4.023, 3.852, 10.637], [1.189, 4.68, 8.286], [5.832, 3.13, 6.627], [1.93, 0.056, 12.482], [2.469, 7.542, 7.666], [9.342, 5.638, 5.738], [0.85, 6.599, 11.891], [3.452, 0.493, 12.153], [9.357, 4.074, 6.185], [6.7, 7.83, 8.651], [0.802, 9.751, 7.666], [1.086, 6.507, 10.27], [0.252, 5.694, 9.147], [4.373, 0.968, 6.087], [9.897, 6.681, 8.146], [2.63, 5.498, 6.204], [8.039, 6.858, 10.725], [3.447, 0.871, 9.088], [8.371, 1.785, 12.371], [0.727, 9.824, 10.226], [5.965, 2.706, 11.894], [1.183, 2.188, 18.559], [7.42, 2.819, 6.907], [1.883, 1.278, 8.905], [4.296, 4.486, 13.119], [0.444, 3.66, 6.097], [4.423, 2.023, 8.524], [1.805, 4.212, 6.829], [0.62, 0.262, 8.905], [7.226, 9.946, 12.778], [3.784, 10.035, 8.227], [9.432, 7.019, 6.606], [6.34, 7.835, 7.074], [4.562, 10.006, 12.757], [9.661, 4.871, 10.035], [6.588, 7.235, 10.153], [1.8, 5.578, 12.716], [8.34, 2.939, 5.499], [7.462, 1.465, 7.84], [3.639, 6.733, 14.093], [3.78, 0.484, 10.584], [4.476, 3.233, 12.089], [8.828, 5.551, 11.253], [3.394, 5.817, 12.81], [3.541, 6.37, 7.252], [8.438, 3.956, 7.583], [7.95, 0.089, 10.366], [2.795, 9.296, 5.929], [7.52, 2.926, 11.603], [5.598, 9.187, 6.509], [9.799, 10.098, 12.354], [0.24, 7.899, 6.063], [0.756, 9.649, 11.827], [8.129, 2.171, 22.218], [3.953, 2.074, 18.651], [2.718, 5.682, 20.101], [9.809, 0.763, 16.756], [8.128, 9.172, 22.219], [4.29, 0.417, 22.716], [1.225, 9.164, 18.44], [1.625, 5.666, 23.811], [8.172, 0.419, 24.176], [10.657, 5.668, 22.417], [10.656, 2.168, 22.419], [7.824, 2.17, 20.141], [2.919, 3.917, 24.187], [1.625, 2.166, 23.811], [1.243, 5.733, 18.617], [3.666, 9.124, 15.361], [9.263, 0.416, 20.515], [8.172, 3.918, 24.174], [6.879, 2.165, 23.805], [4.026, 7.492, 20.511], [9.542, 3.917, 22.703], [2.606, 2.142, 20.114], [5.214, 3.791, 18.792], [7.848, 9.117, 20.058], [0.479, 0.416, 24.231], [9.218, 5.74, 18.462], [9.274, 7.362, 20.548], [5.733, 0.416, 24.236], [6.486, 9.19, 18.493], [10.087, 4.001, 16.866], [1.625, 9.165, 23.811], [0.478, 3.918, 24.233], [2.879, 5.67, 22.229], [4.21, 5.684, 18.698], [10.639, 3.925, 18.955], [9.317, 4.019, 20.548], [5.315, 0.423, 18.88], [10.655, 9.166, 22.42], [1.56, 3.938, 20.38], [4.01, 0.375, 20.572], [5.403, 9.166, 22.424], [6.879, 5.665, 23.804], [2.92, 0.42, 24.188], [5.732, 7.415, 24.236], [5.163, 7.557, 18.706], [9.542, 0.417, 22.704], [1.456, 0.398, 20.299], [2.877, 2.171, 22.228], [8.13, 5.67, 22.218], [7.879, 5.592, 20.105], [4.913, 3.576, 16.742], [2.92, 7.419, 24.185], [4.292, 7.416, 22.714], [9.195, 2.288, 18.681], [10.603, 7.462, 18.988], [5.732, 3.916, 24.236], [8.171, 7.418, 24.173], [9.838, 2.442, 14.683], [2.628, 9.213, 20.117], [10.456, 0.447, 18.851], [0.478, 7.415, 24.233], [5.403, 2.166, 22.424], [6.464, 2.147, 18.671], [6.879, 9.165, 23.806], [9.543, 7.416, 22.703], [3.948, 9.2, 18.553], [6.759, 0.359, 20.363], [6.732, 7.252, 20.022], [5.404, 5.665, 22.422], [4.29, 3.916, 22.715], [2.877, 9.172, 22.229], [4.019, 3.886, 20.534], [9.246, 9.115, 18.622], [8.243, 4.876, 17.0], [5.907, 8.127, 13.935], [1.498, 7.481, 20.403], [7.824, 3.231, 16.314], [5.534, 0.615, 16.758], [6.714, 3.974, 20.36], [4.594, 7.848, 15.111], [8.035, 5.884, 15.776], [9.422, 2.44, 16.266], [2.37, -0.154, 16.826], [5.915, 4.847, 15.122], [6.871, 5.118, 18.102], [3.174, 1.541, 15.603], [1.375, 2.014, 14.748], [5.156, 7.246, 16.6], [7.684, 0.174, 16.718], [9.868, 6.15, 12.323], [4.801, 2.002, 15.916], [5.571, 2.23, 14.509]]}, "run_times": ["melt and quench of 2 cells with the learned potential PET-MAD, 64 runs (164 atoms): 2,254 to 5,257 s each on 4 vCPUs (AMD EPYC, Intel Xeon).", "r²SCAN relaxation, 126 runs (164 atoms): 85 to 1,202 s each on 16 vCPUs (AMD EPYC, Intel Xeon).", "HSE06 single point, 4 runs (164 atoms): 884 to 1,703 s each on 16 vCPUs (Intel Xeon)."]}